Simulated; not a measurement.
{"formula": "Sr2GeF8", "space_group": "C2/m", "property": "Seebeck coefficient against doping and temperature", "of": {"carriers": "holes"}, "method": {"name": "Boltzmann equation at a constant relaxation time, on HSE06's bands with spin–orbit coupling, as our own script fitted them to its levels and r²SCAN's", "program": "The DFT code and BoltzTraP2 26.3.1", "known_error": "In our only tests with gaps over 1 eV in r²SCAN, on three oxides and TiCoSb, whose gaps reach 2.2 eV, it fell short of all 14 measured coefficients, typically by a third."}, "notes": ["BoltzTraP2 interpolated the bands from 228 k-points that symmetry leaves distinct, and misses further points near the edges by about 1 meV.", "Each mass is that of one parabolic band with as many holes and the same conductivity or Seebeck coefficient.", "While one sign of carrier conducts, the coefficient depends on how the relaxation time changes with energy, and not on its length. The second set of values has scattering in proportion to the density of states, which in doped crystals missed measurements by more, nearly always falling short, and sometimes had the wrong sign.", "Doping only moves the Fermi level in the static crystal's bands, which is crude at 10²¹ per cm³. Phonon drag and polarons are left out, and whether the crystal can be so doped or so heated isn't calculated.", "The remaining notes are on the crystal's structure and ground state.", "The gap of a halide in r²SCAN is typically 25 to 35% too narrow, by our tests."], "caution": "Some of these results are doubtful; see the notes after them.", "values": {"net_doping_per_cm3": [1e+18, 1e+19, 1e+20, 1e+21], "seebeck_coefficient_microvolt_per_K": {"300 K": [733, 535, 335, 122], "600 K": [766, 568, 369, 166], "900 K": [808, 610, 411, 214]}, "seebeck_coefficient_with_scattering_by_density_of_states_microvolt_per_K": {"300 K": [752, 553, 353, 136], "600 K": [762, 563, 364, 155], "900 K": [787, 589, 390, 188]}, "seebeck_coefficient_by_axis_microvolt_per_K": {"best conducting": {"300 K": [733, 535, 335, 122], "600 K": [765, 567, 368, 165], "900 K": [806, 608, 410, 212]}, "second": {"300 K": [726, 528, 333, 171], "600 K": [875, 677, 480, 292], "900 K": [920, 722, 524, 327]}, "third": {"300 K": [704, 506, 310, 146], "600 K": [926, 728, 532, 353], "900 K": [981, 782, 584, 386]}}, "conductivity_over_relaxation_time_1e18_per_ohm_m_s": {"300 K": [0.0092, 0.092, 0.92, 8.6], "600 K": [0.0064, 0.064, 0.63, 5.6], "900 K": [0.0041, 0.041, 0.41, 3.7]}, "conductivity_over_relaxation_time_by_axis_1e18_per_ohm_m_s": {"best conducting": {"300 K": [0.028, 0.28, 2.7, 26], "600 K": [0.019, 0.19, 1.9, 17], "900 K": [0.012, 0.12, 1.2, 11]}, "second": {"300 K": [9.5e-05, 0.00095, 0.0092, 0.077], "600 K": [0.0001, 0.001, 0.01, 0.11], "900 K": [0.00012, 0.0011, 0.012, 0.12]}, "third": {"300 K": [2.9e-05, 0.00029, 0.0028, 0.02], "600 K": [3.3e-05, 0.00033, 0.0033, 0.035], "900 K": [4.9e-05, 0.00049, 0.0049, 0.052]}}, "fermi_level_below_the_valence_band_top_eV": {"300 K": [-0.18, -0.12, -0.06, 0.02], "600 K": [-0.39, -0.27, -0.15, -0.02], "900 K": [-0.63, -0.45, -0.27, -0.08]}, "conductivity_mass_in_electron_masses": {"300 K": [3.1, 3.1, 3.1, 3.3], "600 K": [4.4, 4.4, 4.5, 5.1], "900 K": [6.9, 6.9, 6.9, 7.7]}, "seebeck_mass_in_electron_masses": {"300 K": [6.4, 6.4, 6.2, 4.6], "600 K": [4.1, 4.1, 4.1, 3.5], "900 K": [3.8, 3.8, 3.8, 3.6]}, "highest_power_factor_over_relaxation_time_1e10_W_per_m_K2_s": {"300 K": 16, "600 K": 16, "900 K": 17}, "doping_at_that_power_factor_per_cm3": {"300 K": 5e+20, "600 K": 7e+20, "900 K": 1e+21}, "seebeck_coefficient_at_that_power_factor_microvolt_per_K": {"300 K": 194, "600 K": 197, "900 K": 214}, "gap_of_these_bands_eV": 7.71}, "structure": {"cell": {"a": 9.854, "b": 7.479, "c": 4.677, "beta": 109.62}, "sites": [["Sr", "4i", 0.336, 0, 0.644], ["Ge", "2a", 0, 0, 0], ["F", "4i", 0.111, 0, 0.7727], ["F", "4i", 0.4069, 0, 0.1931], ["F", "8j", 0.1172, 0.1695, 0.242]], "relaxed_in": "r²SCAN", "starting_structure": "a calculated one from the Alexandria database"}, "ground_state": {"method": "r²SCAN", "program": "dft", "energy_above_hull_meV_per_atom": 22, "magnetic_order": "none"}, "notes_on_the_results": {"notes": ["The bands are r²SCAN's, corrected by a fit to HSE06's own levels at 46 k-points. Near the edges the fit misses a point that is left out of it by about 1 meV, on average.", "The bands have a gap of 7.71 eV, against a gap of 6.30 eV in r²SCAN with spin–orbit coupling.", "Within 0.3 eV of their top, the valence bands have maxima at Γ (one valley), at Γ (one valley, 0.17 eV lower) and at Γ (one valley, 0.24 eV lower).", "The values without an axis are for grains of all orientations side by side. In so low a symmetry the axes are the conductivity's principal ones, which are found anew at each doping and temperature. It can conduct under 5% as well along the second and along the third as it does at best, so the coefficient there is of little use.", "The highest power factor is sought among the dopings of 10¹⁷ to 10²¹ per cm³ that give the coefficient the carriers' own sign, and leave the Fermi level within 0.5 eV of the gap. At 900 K it is still rising at one of those limits."]}, "run_times": {"this_property": ["r²SCAN+SOC single point with band energies, 5 runs (11 atoms, 60 k-points): from 9 s (bands at 12 k-points) to 27 s (bands at 138 k-points) on 16 vCPUs (Intel Xeon), summing to 81 s.", "Gaussian-process model of a hybrid's correction to the bands, 3 runs: 2 to 3 s each on 4 vCPUs (AMD EPYC), summing to 7 s.", "HSE06+SOC single point with band energies, 2 runs (11 atoms, 30 k-points, light settings): 1.7 min (bands at 15 k-points) and 2.4 min (bands at 19 k-points) on 16 vCPUs (Intel Xeon).", "BoltzTraP2, band interpolation and Boltzmann transport (11 atoms, 9 bands, 228 irreducible k-points): 8 s on 4 vCPUs (AMD EPYC).", "BoltzTraP2, band interpolation and search for valleys (11 atoms, 9 bands, 228 irreducible k-points): 4 s on 4 vCPUs (AMD EPYC).", "Together these used 89 vCPU-minutes."]}}